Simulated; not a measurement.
{"title": "Selective deposition: binding and first reactions of PhSH [benzenethiol] on bare Ru(0001)", "notation": "A star marks what is bound to the surface.", "series": [{"series": "Selective deposition: PhSH [benzenethiol] on each surface", "what_changes": "the surface"}, {"series": "Selective deposition: each inhibitor on bare Ru(0001)", "what_changes": "the inhibitor"}], "method": {"slab": "The slab was cut from the bulk crystal, with 4 atomic layers. The lowest 2 are held at the bulk's places. For this record DFT relaxed all but the 32 held atoms of the slab's 64 (Ru₆₄), in a periodic cell of 10.79 by 10.79 Å at 120° (1.01 nm²) that is 27.5 Å high.", "dft": "Plane-wave PAW DFT, with a cutoff of 510 eV (around which the plane waves fade out), a 3×3 mesh of k-points shifted from Γ by 0.5 and 0.5 of a step, Gaussian smearing of 0.2 eV and a dipole correction. Each gas is one molecule in a box, at the same cutoff. Structures were converged on r²SCAN+rVV10's own forces, to 0.03 eV/Å unless a doubt says otherwise, by our optimiser, in which a learned potential only chooses the next point. Each energy is then a single point with a search for lower electronic states, magnetic ones included. The values in optB88-vdW, rev-vdW-DF2 and RPBE are such single points on r²SCAN+rVV10's structures, and not those methods' own minima or saddles. RPBE has no dispersion term, so can put a state that dispersion binds, as it does a large adsorbed molecule, far too high.", "search_for_poses": "Poses of the whole molecule were proposed by the learned potential PET-MAD-S 1.6.0 and another learned potential, from 240 starts and by brief heating. DFT relaxed 6 of the lowest. The bound state is the lowest that stayed whole, of those and of the reactions' own starts, and a lower one may exist.", "search_for_reactions": "The sorts of reaction were chosen by rule, from the molecule's groups and the face's sites. Each was searched with the potential PET-MAD (PET-MAD-S 1.6, learned from r²SCAN without spin), with D3(BJ) added, from many docked starts at a few sites of each kind and from the lowest poses, by climbing from half-made bonds and by driving them. DFT followed the likeliest paths of the likeliest sorts, going by their tops and by how firmly their products are held. A product is its own path's, and a lower one may lie at another site. A saddle has a negative curvature in DFT, and was followed down on both sides. No barrier was searched for between the gas, the bound state and a path's own start. A lower path, or another reaction altogether, may exist.", "warnings": "The optimiser's points go through the program's interface for dynamics, which can warn of a trajectory's energy whenever the search jumps to an unrelated structure. A real change of electronic state at a given structure shows against its single point, and is then listed as a doubt.", "states": "All of these are r²SCAN+rVV10's, unless a key names another method. An atom's number is its place in the cell, and a bonded neighbour is any atom within about 1.3 times the sum of the covalent radii, which at a saddle can be a mere contact. Energies count from the surface before the step, with any arriving gas far away. An imaginary wavenumber is from DFT's curvature along a direction that the optimiser's model gave, so its size is a lower limit. Where a molecule has no bound empty level, its LUMO is a state of its box. A d band's centre is taken from 10 eV below the Fermi level to 5 eV above. The dipole is the whole cell's, and is positive where its positive end is on top. Lists of vibrations hold the other atoms still, and so can give a smaller imaginary one. Positions are those of the molecule and the atoms that hold it, with the vacuum along +z."}, "known_errors": ["This method's transition states missed our check against measurements: r²SCAN+rVV10 put 18 of 19, mostly of small molecules on silicon and metals, lower against the gas than experiments do, and was off by 0.38 eV on average (76% of their mean size, or 3.7 decades in a rate at 250 °C), and rev-vdW-DF2 by 0.30 eV (59%). A second check judged r²SCAN+rVV10's mean errors by pass marks that we fixed beforehand. Its measurements are mostly of small molecules, and its desorptions mostly of weakly bound ones, near 200 K. The 55 free-energy barriers to desorption from metals were 22% off, mostly too high, which passes, but is no better than guessing one value for all (rev-vdW-DF2 was 30% off, mostly too low, and misses). Without Au and Ag r²SCAN+rVV10's error is 32%, which would miss. The 31 on bare oxides and graphite were 18% off, which passes (rev-vdW-DF2 was 29% off, and misses). The 20 prefactors of desorption were 1.5 decades off, mostly too high, which only just passes, but is no better than guessing one value for all. The 16 free-energy barriers to a first reaction on metals were 26% off, mostly too low, which misses (rev-vdW-DF2 was 26% off, mostly too low, and misses). The 14 free-energy barriers to a layer's decomposition on metals were 51% off, mostly too high, which misses, and is no better than guessing one value for all (rev-vdW-DF2 was 50% off, and misses). The worst was four times too high, in a perfect layer that left its fragments no free site, and 3 more layers gave no value. The 10 chances that a precursor reacts at a collision were 4.2 decades off, too high in 8, which misses, and is no better than guessing one value for all (rev-vdW-DF2 was 4.0 decades off, too high in 8, and misses). About half of those references are our estimates from the dose that saturates a face, whereas the calculation is for its best site. The 12 chances that H₂ or CH₄ reacts at a collision with a metal were 1.6 decades off, too high in 12, which passes (rev-vdW-DF2 was 1.0 decades off, too high in 10, and passes). The 43 full layers' densities were 27% off, which misses. On metals the outcome was right for 42 of 43 molecules that react on heating, and 18 of 27 that leave whole, which misses. Another 5 of its slowest cases hadn't ended. No rate was checked for a precursor of Mo, Ru or Hf, on a native oxide, or for any precursor on a layer.", "In r²SCAN+rVV10, 39 bound states moved by 0.02 eV on average (1% of the binding), and by 0.2 eV at most. The tops of 34 fastest reactions moved by 0.11 eV (11% of the barrier): four were lower by 0.1 to 0.5 eV, and three were higher, the worst by 0.8 and 1.2 eV. Once a slower reaction's top fell by 0.5 eV, which made it the fastest. Both searches share their potentials and their rules for sites, so they can miss the same path.", "Outside the rates, energies are electronic ones, extrapolated to no smearing, with no zero-point, thermal or entropy terms and no spin–orbit coupling. They hold for this slab and coverage, and the slab's size wasn't varied for this case.", "The face is one ideal slab, without steps, defects or impurities other than any that its description names, and it carries one such molecule in each cell.", "These are calculated steps on ideal slabs, and no forecast of whether or where a film grows, even where the methods agree. A rule that we built on such steps called 22 of 50 published cases of selective deposition rightly (44%), where always saying “no selectivity” gets 25."], "binding": {"value": {"quantity": "adsorption energy, which is negative where it binds. With its sign turned it's the barrier to desorption, if none lies in the way of adsorption", "eV": {"r²SCAN+rVV10": -3.65, "optB88-vdW": -2.77, "rev-vdW-DF2": -3.16, "RPBE": -0.87}, "agreement": "The slab's 3 methods with dispersion agree on the sign, and span 0.88 eV, or 24% of r²SCAN+rVV10's value. RPBE, without dispersion, has the same sign as r²SCAN+rVV10."}, "relaxed_poses_above_the_lowest_in_r²SCAN+rVV10_eV": "0.00 (it reacted), 0.05 (it reacted), 1.49, 1.50, 1.60, 1.73. These are the relaxations' own energies, before any search for a lower magnetic state.", "held_by": "3 bonds between its S and the face's Ru and 5 bonds between its C and the face's Ru", "shortest_distances_Å": {"its S to the face's Ru": 2.35, "its C to the face's Ru": 2.12}, "its_most_stretched_bond": "C–C, by 4%", "states": {"the surface alone": {"bonded_neighbours_Å": {"Ru49": "9 Ru at 2.57 to 2.70", "Ru54": "9 Ru at 2.57 to 2.70"}, "bader_charges_e": {"Ru49": -0.06, "Ru54": -0.06}, "work_function_eV": 5.15, "d_band_centres_from_the_fermi_level_eV": {"Ru49": -1.65, "Ru54": -1.65}, "dipole_e_Å": 0.02}, "the free molecule": {"bonded_neighbours_Å": {"S65": "H72 1.34, C66 1.76"}, "bader_charges_e": {"S65": 0.1}, "homo_lumo_gap_eV": {"r²SCAN+rVV10": 4.36}}, "the bound molecule": {"bonded_neighbours_Å": {"Ru49": "S65 2.35, 9 Ru at 2.61 to 2.75", "Ru54": "S65 2.35, 9 Ru at 2.61 to 2.75", "S65": "H72 1.38, C66 1.79, Ru54 2.35, Ru49 2.35, Ru50 2.69"}, "bader_charges_e": {"Ru49": 0.02, "Ru54": 0.02, "S65": -0.04, "sum over the atoms from the gas": -0.58}, "work_function_eV": 3.82, "dipole_e_Å": 0.74}}, "vibrations": {"method": "r²SCAN+rVV10, harmonic, with imaginary wavenumbers written as negative", "moving_atoms": "C6H6S", "zero_point_energy_less_the_reactants_eV": -0.08, "wavenumbers_per_cm": [3153, 3151, 3104, 2995, 2991, 2299, 1426, 1417, 1369, 1359, 1342, 1228, 1131, 1098, 1012, 986, 967, 908, 879, 847, 835, 803, 756, 753, 648, 619, 560, 515, 488, 419, 380, 316, 281, 258, 255, 250, 140, 121, 78]}, "positions_Å": "Ru49 1.38 0.76 12.36; Ru50 0.00 3.12 12.25; Ru51 -1.35 5.49 12.35; Ru54 2.73 3.10 12.36; Ru62 -2.73 3.10 12.35; S65 1.59 2.20 14.21; C66 0.05 3.09 14.37; C67 -1.20 2.37 14.34; C68 -2.45 3.08 14.50; C69 -2.43 4.51 14.49; C70 -1.20 5.25 14.50; C71 0.04 4.53 14.34; H72 2.01 1.95 15.50; H73 -1.19 1.30 14.59; H74 -3.29 2.56 14.94; H75 -3.34 5.03 14.80; H76 -1.18 6.24 14.94; H77 0.97 5.05 14.58"}, "reactions": [{"sort": "scission of its S–H bond", "equation": "PhSH → SPh* + H*, by S–H scission", "reacting_bonds": {"where_the_path's_search_began": "with the molecule's H brought to a Ru atom bonded to nine Ru, and its S to a Ru atom bonded to nine Ru", "bonds_to_break": ["S65–H72"], "pairs_that_the_search_drew_together": ["H72–Ru51", "S65–Ru56"]}, "outcome": "One saddle was found on the path. The product has a lower form, which a learned potential found and DFT relaxed, and the way to it wasn't calculated. The reaction energy is that form's.", "doubts": ["Some of these results are doubtful; see the notes after them."], "values": [{"quantity": "barrier, from the bound molecule to the highest saddle", "eV": {"r²SCAN+rVV10": 0.26, "optB88-vdW": 0.06, "rev-vdW-DF2": 0.16, "RPBE": 0.05}, "agreement": "The slab's 3 methods with dispersion span 0.20 eV, or 77% of r²SCAN+rVV10's value."}, {"quantity": "energy of the highest saddle, from the reactants apart", "eV": {"r²SCAN+rVV10": -3.39, "optB88-vdW": -2.71, "rev-vdW-DF2": -3.0, "RPBE": -0.82}, "agreement": "The slab's 3 methods with dispersion agree on the sign, and span 0.68 eV, or 20% of r²SCAN+rVV10's value. RPBE, without dispersion, has the same sign as r²SCAN+rVV10."}, {"quantity": "reaction energy with all the products on the surface, from the reactants apart", "eV": {"r²SCAN+rVV10": -5.01, "optB88-vdW": -4.16, "rev-vdW-DF2": -4.5, "RPBE": -2.26}, "agreement": "The slab's 3 methods with dispersion agree on the sign, and span 0.85 eV, or 17% of r²SCAN+rVV10's value. RPBE, without dispersion, has the same sign as r²SCAN+rVV10."}], "notes": ["In the potential, 11 of the 45 paths that were found reached the product with no saddle."], "states": [{"state": "the path's start", "is": "a minimum", "energy_eV": -3.48, "lengths_Å": {"S65–H72": 1.37, "H72–Ru51": 3.99, "S65–Ru56": 2.37}, "bonded_neighbours_Å": {"Ru51": "9 Ru at 2.56 to 2.71", "Ru56": "S65 2.37, 9 Ru at 2.63 to 2.74", "S65": "H72 1.37, C66 1.80, Ru56 2.37", "H72": "S65 1.37"}, "bader_charges_e": {"Ru51": -0.07, "Ru56": 0.02, "S65": 0.07, "H72": -0.01, "sum over the atoms from the gas": -0.47}, "work_function_eV": 3.89, "dipole_e_Å": 0.7, "other_bonds_since_the_reactants": "Ru49–C67, Ru49–C68, Ru53–C66, Ru53–C71, Ru54–C69 and Ru54–C70 formed"}, {"state": "the saddle", "is": "a saddle", "energy_eV": -3.39, "lengths_Å": {"S65–H72": 1.39, "H72–Ru51": 2.98, "S65–Ru56": 2.37}, "imaginary_wavenumber_per_cm": 85, "bonded_neighbours_Å": {"Ru51": "9 Ru at 2.53 to 2.73", "Ru56": "S65 2.37, 9 Ru at 2.64 to 2.73", "S65": "H72 1.39, C66 1.82, Ru56 2.37", "H72": "S65 1.39"}, "bader_charges_e": {"Ru51": -0.07, "Ru56": 0.0, "S65": 0.04, "H72": 0.01, "sum over the atoms from the gas": -0.46}, "work_function_eV": 4.03, "dipole_e_Å": 0.63, "other_bonds_since_the_reactants": "Ru49–C67, Ru49–C68, Ru53–C66, Ru53–C71, Ru54–C69 and Ru54–C70 formed"}, {"state": "the path's end", "is": "a minimum", "energy_eV": -4.89, "lengths_Å": {"S65–H72": 3.05, "H72–Ru51": 3.34, "S65–Ru56": 2.38}, "bonded_neighbours_Å": {"Ru51": "9 Ru at 2.53 to 2.74", "Ru56": "S65 2.38, 9 Ru at 2.63 to 2.74", "S65": "C66 1.80, Ru56 2.38, Ru52 2.40", "H72": "Ru63 1.87, Ru64 1.88, Ru52 1.89"}, "bader_charges_e": {"Ru51": -0.03, "Ru56": 0.04, "S65": -0.2, "H72": -0.28, "sum over the atoms from the gas": -0.94}, "work_function_eV": 4.27, "dipole_e_Å": 0.49, "other_bonds_since_the_reactants": "Ru49–C67, Ru49–C68, Ru52–S65, Ru52–H72, Ru53–C66, Ru53–C71, Ru54–C69, Ru54–C70 and 2 more formed"}, {"state": "the settled product", "bonded_neighbours_Å": {"Ru51": "9 Ru at 2.53 to 2.72", "Ru56": "S65 2.40, 9 Ru at 2.63 to 2.73", "S65": "C66 1.80, Ru52 2.38, Ru56 2.40", "H72": "Ru59 1.88, Ru64 1.89, Ru60 1.91"}, "bader_charges_e": {"Ru51": -0.03, "Ru56": 0.04, "S65": -0.21, "H72": -0.29}, "work_function_eV": 4.25, "dipole_e_Å": 0.5}], "vibrations_at_its_top": {"method": "r²SCAN+rVV10, harmonic, with imaginary wavenumbers written as negative", "moving_atoms": "C6H6S", "zero_point_energy_less_the_reactants_eV": -0.06, "wavenumbers_per_cm": [3156, 3148, 3139, 3133, 3125, 2204, 1451, 1428, 1398, 1365, 1352, 1274, 1149, 1129, 1007, 994, 966, 909, 876, 865, 854, 826, 784, 769, 625, 614, 568, 477, 458, 422, 380, 342, 324, 295, 247, 202, 107, 95, -84]}, "positions_Å": {"the saddle": "Ru49 -4.07 10.11 12.42; Ru51 -1.35 5.42 12.29; Ru53 -1.35 10.14 12.35; Ru54 -2.70 12.49 12.41; Ru56 -0.02 7.79 12.40; S65 -0.91 8.08 14.57; C66 -1.85 9.62 14.39; C67 -3.31 9.60 14.48; C68 -4.02 10.84 14.54; C69 -3.29 12.10 14.54; C70 -1.87 12.10 14.51; C71 -1.13 10.85 14.45; H72 -2.04 7.27 14.51; H73 -3.79 8.71 14.88; H74 -5.01 10.83 14.96; H75 -3.80 12.97 14.94; H76 -1.34 12.98 14.88; H77 -0.10 10.85 14.79", "the settled product": "Ru49 -4.07 10.13 12.40; Ru51 -1.35 5.41 12.29; Ru52 -2.70 7.73 12.29; Ru53 -1.34 10.14 12.33; Ru54 -2.69 12.49 12.38; Ru56 -0.02 7.79 12.39; Ru59 -1.35 14.81 12.31; Ru60 2.67 7.80 12.32; Ru64 -5.41 7.78 12.31; S65 -1.44 7.85 14.31; C66 -2.02 9.55 14.37; C67 -3.47 9.76 14.49; C68 -3.97 11.09 14.54; C69 -3.07 12.23 14.54; C70 -1.67 12.00 14.49; C71 -1.12 10.66 14.46; H72 4.04 7.00 13.39; H73 -4.06 8.94 14.89; H74 -4.98 11.24 14.91; H75 -3.44 13.16 14.94; H76 -1.01 12.80 14.81; H77 -0.10 10.50 14.79"}, "notes_on_the_results": {"doubts": ["At the saddle none of the step's own bonds is clearly forming or breaking: each is either well beyond a bond's length or little changed by the unstable mode, in which H72 moves most. So it's either a very loose saddle or that of another motion on the way, such as a group's turning. Values that rest on it are this path's, and a better path may lie lower."]}}, {"sort": "scission of its C–S bond", "equation": "PhSH → S* + C₆H₅* + H*, in which further bonds part too", "reacting_bonds": {"where_the_path's_search_began": "over one Ru atom", "bonds_to_break": ["C66–S65"], "pairs_that_the_search_drew_together": ["C66–Ru55", "S65–Ru55"]}, "outcome": "One saddle was found on the path.", "doubts": ["Some of these results are doubtful; see the notes after them."], "values": [{"quantity": "barrier, from the bound molecule to the highest saddle", "eV": {"r²SCAN+rVV10": 0.62, "optB88-vdW": 0.41, "rev-vdW-DF2": 0.51, "RPBE": 0.4}, "agreement": "The slab's 3 methods with dispersion span 0.21 eV, or 34% of r²SCAN+rVV10's value."}, {"quantity": "energy of the highest saddle, from the reactants apart", "eV": {"r²SCAN+rVV10": -3.03, "optB88-vdW": -2.35, "rev-vdW-DF2": -2.65, "RPBE": -0.47}, "agreement": "The slab's 3 methods with dispersion agree on the sign, and span 0.68 eV, or 22% of r²SCAN+rVV10's value. RPBE, without dispersion, has the same sign as r²SCAN+rVV10."}, {"quantity": "reaction energy with all the products on the surface, from the reactants apart", "eV": {"r²SCAN+rVV10": -5.66, "optB88-vdW": -4.7, "rev-vdW-DF2": -5.07, "RPBE": -2.81}, "agreement": "The slab's 3 methods with dispersion agree on the sign, and span 0.96 eV, or 17% of r²SCAN+rVV10's value. RPBE, without dispersion, has the same sign as r²SCAN+rVV10."}], "states": [{"state": "the saddle", "is": "a saddle", "energy_eV": -3.03, "lengths_Å": {"C66–S65": 2.09, "C66–Ru55": 2.09, "S65–Ru55": 2.33}, "imaginary_wavenumber_per_cm": 292, "bonded_neighbours_Å": {"Ru55": "C66 2.09, S65 2.33, 9 Ru at 2.68 to 2.76", "S65": "H72 1.36, C66 2.09, Ru55 2.33, Ru50 2.85", "C66": "C71 1.46, C67 1.46, S65 2.09, Ru55 2.09"}, "bader_charges_e": {"Ru55": 0.12, "S65": -0.1, "C66": -0.18, "sum over the atoms from the gas": -0.57}, "work_function_eV": 4.05, "dipole_e_Å": 0.61, "other_bonds_since_the_reactants": "Ru50–S65, Ru56–C67, Ru56–C68, Ru57–C69, Ru60–C70 and Ru60–C71 formed"}, {"state": "the path's end", "is": "a minimum", "energy_eV": -5.66, "lengths_Å": {"C66–S65": 3.2, "C66–Ru55": 2.05, "S65–Ru55": 2.31}, "bonded_neighbours_Å": {"Ru55": "C66 2.05, S65 2.31, 9 Ru at 2.67 to 2.85", "S65": "Ru50 2.28, Ru54 2.30, Ru55 2.31", "C66": "C67 1.46, C71 1.46, Ru55 2.05, Ru60 2.35, Ru56 2.36"}, "bader_charges_e": {"Ru55": 0.26, "S65": -0.48, "C66": -0.26, "sum over the atoms from the gas": -1.28}, "work_function_eV": 4.28, "dipole_e_Å": 0.49, "other_bonds_since_the_reactants": "Ru50–S65, Ru53–H72, Ru54–S65, Ru54–H72, Ru56–C66, Ru56–C67, Ru57–C69, Ru58–H72 and 3 more formed, and S65–H72 parted"}], "notes_on_the_results": {"doubts": ["By the path's end, Ru50–S65, Ru53–H72, Ru54–S65, Ru54–H72 and Ru58–H72 formed, and S65–H72 parted too. The energies include that."]}}], "other_sorts_that_were_searched": [{"sort": "scission of one of its C–H bonds", "equation": "PhSH → C₆H₅S* + H*, by C–H scission", "outcome": "The potential ranked it behind those above, so DFT didn't follow it."}], "rates": {"about": "Rates are by transition-state theory, from each named method's energies on r²SCAN+rVV10's structures, with a value for each temperature. The spread is the range of the methods' logarithms. rev-vdW-DF2 and optB88-vdW are close kin, so their agreement shows little. Gases are ideal, with their translation, rigid rotation, symmetry number and spin. Calculated vibrations are r²SCAN+rVV10's harmonic ones, of the whole molecule and of the surface's light atoms that it engages. A small imaginary one counts as real, and any under 50 cm⁻¹ is raised to that. Estimated vibrations come from a rule of ours, which turns a gas's rigid motions into soft vibrations and is fitted to calculated ones, so their prefactors are only typical ones. On 919 calculated states, most of them outside that fit, it misses the free energy's thermal part by 12% on average (about 13-fold in a rate at 280 °C), and by far more with bulky ligands, so it's shifted to match a like calculated state where there is one. Every site is taken to cover 0.2 nm², to match the calculated one, to ignore its neighbours and to trap each molecule that strikes it while it's empty. Desorption follows from that by detailed balance. “At once” marks a constant over kT/h, about 10¹³ s⁻¹, where this theory fails and no spread is given. A reaction's rate is how fast an unreacted site is converted for good, if that were its only reaction. A product can fall back until its by-product leaves, or until a further step uses it up, which is assumed to take a second. Only the time that a site spends unreacted is counted, so a rate can exceed that step's. An H atom that splits off an arriving molecule on a metal is assumed not to return. The rate includes the wait for a molecule, so it can't exceed the collisions, and methods that all reach that limit may still differ on the barrier. Tunnelling, other conformers and a weakly bound molecule's free gliding are left out, so the spread isn't the whole error. These are single steps on an ideal face, and not rates of growth.", "celsius": [150, 250, 350, 450], "gas_pressure_Pa": 10, "log10_collisions_with_a_site_per_second": [4.4, 4.3, 4.3, 4.3], "the_whole_molecule": {"vibrations": "calculated", "entropy_of_adsorption_J_per_mol_K_at_250_C_and_1_bar": -218, "desorption": {"log10_prefactor_per_second_at_250_C": 19.5, "arrhenius_activation_energy_eV_at_250_C": {"r²SCAN+rVV10": 3.67, "rev-vdW-DF2": 3.19, "optB88-vdW": 2.79}, "log10_rate_constant_per_second": {"r²SCAN+rVV10": [-24.2, -15.9, -10.2, -6.1], "rev-vdW-DF2": [-18.5, -11.2, -6.3, -2.8], "optB88-vdW": [-13.8, -7.4, -3.1, 0.0], "spread": [10.4, 8.5, 7.1, 6.1]}}, "log10_share_of_sites_taken_if_it_did_not_react": {"r²SCAN+rVV10": [0.0, 0.0, 0.0, 0.0], "rev-vdW-DF2": [0.0, 0.0, 0.0, 0.0], "optB88-vdW": [0.0, 0.0, 0.0, 0.0], "spread": [0.0, 0.0, 0.0, 0.0]}}, "reactions": [{"equation": "PhSH → SPh* + H*, by S–H scission", "vibrations": "calculated", "over_its_transition_state_from_the_bound_molecule": {"log10_prefactor_per_second_at_250_C": 12.5, "arrhenius_activation_energy_eV_at_250_C": {"r²SCAN+rVV10": 0.28, "rev-vdW-DF2": 0.19, "optB88-vdW": 0.08}, "log10_rate_constant_per_second": {"r²SCAN+rVV10": [9.2, 9.8, 10.3, 10.6], "rev-vdW-DF2": [10.3, 10.7, 11.0, 11.2], "optB88-vdW": [11.6, 11.7, 11.9, 12.0], "spread": [2.4, 1.9, 1.6, 1.4]}}, "log10_reverse_rate_constant_per_second": {"r²SCAN+rVV10": [-7.0, -3.2, -0.7, 1.2], "rev-vdW-DF2": [-5.7, -2.1, 0.3, 2.0], "optB88-vdW": [-5.0, -1.6, 0.7, 2.4], "spread": [2.0, 1.6, 1.4, 1.2]}, "log10_chance_that_a_colliding_molecule_reacts_before_it_leaves": {"r²SCAN+rVV10": [0.0, 0.0, 0.0, 0.0], "rev-vdW-DF2": [0.0, 0.0, 0.0, 0.0], "optB88-vdW": [0.0, 0.0, 0.0, 0.0], "spread": [0.0, 0.0, 0.0, 0.0]}, "log10_rate_per_site_per_second_if_it_were_the_only_reaction": {"r²SCAN+rVV10": [4.4, 4.3, 4.3, 4.3], "rev-vdW-DF2": [4.4, 4.3, 4.3, 4.3], "optB88-vdW": [4.4, 4.3, 4.3, 4.3], "spread": [0.0, 0.0, 0.0, 0.0]}}, {"equation": "PhSH → S* + C₆H₅* + H*, in which further bonds part too", "vibrations": "calculated and estimated", "over_its_transition_state_from_the_bound_molecule": {"log10_prefactor_per_second_at_250_C": 12.5, "log10_rate_constant_per_second": {"r²SCAN+rVV10": [4.9, 6.4, 7.4, 8.1], "rev-vdW-DF2": [6.2, 7.4, 8.2, 8.8], "optB88-vdW": [7.4, 8.4, 9.0, 9.5], "spread": [2.5, 2.0, 1.6, 1.4]}}, "log10_rate_per_site_per_second_if_it_were_the_only_reaction": {"r²SCAN+rVV10": [4.3, 4.3, 4.3, 4.3], "rev-vdW-DF2": [4.4, 4.3, 4.3, 4.3], "optB88-vdW": [4.4, 4.3, 4.3, 4.3], "spread": [0.1, 0.0, 0.0, 0.0]}}]}, "run_times": ["placing of the adsorbate's starts, by geometry alone: 2 s on 4 vCPUs (Intel Xeon).", "relaxations with a learned potential, and not DFT, 2 runs (77 atoms): 2 to 27 s each on one shared H100.", "anneals by molecular dynamics, and relaxations with a learned potential, and not DFT, 3 runs (77 atoms): 50 to 56 s each on one shared H100.", "search for poses with the learned potential PET-MAD-S 1.6.0 and D3 (77 atoms): 874 s on 16 vCPUs (AMD EPYC).", "r²SCAN+rVV10 relaxation, with the learned potential PET-MAD choosing the steps, 9 runs (64 to 77 atoms): 88 to 942 s each on 16 vCPUs (AMD EPYC, Intel Xeon).", "r²SCAN+rVV10 single point, with a search for lower electronic states, 10 runs (64 to 77 atoms): 653 to 1,054 s each on 16 vCPUs (AMD EPYC, Intel Xeon).", "r²SCAN+rVV10 relaxation of a molecule in the DFT code, with the learned potential PET-MAD choosing the steps (13 atoms): 38 s on 8 vCPUs (AMD EPYC).", "r²SCAN+rVV10 single point of a molecule in the DFT code, with a search for lower electronic states (13 atoms): 49 s on 8 vCPUs (AMD EPYC).", "search for the step's paths with the learned potential PET-MAD and D3(BJ), 3 runs (77 atoms): 987 to 3,308 s each on 16 vCPUs (AMD EPYC).", "r²SCAN+rVV10 search for saddles and their ends in the DFT code, with the learned potential PET-MAD choosing the steps, 2 runs (77 atoms): 3,917 to 7,102 s each on 16 vCPUs (AMD EPYC).", "rev-vdW-DF2 single point, with a search for lower electronic states, 3 runs (64 to 77 atoms): 237 to 465 s each on 16 vCPUs (AMD EPYC).", "optB88-vdW single point, with a search for lower electronic states, 3 runs (64 to 77 atoms): 221 to 444 s each on 16 vCPUs (AMD EPYC, Intel Xeon).", "RPBE single point, with a search for lower electronic states, 3 runs (64 to 77 atoms): 198 to 389 s each on 16 vCPUs (AMD EPYC).", "rev-vdW-DF2 single point of a molecule in the DFT code, with a search for lower electronic states (13 atoms): 18 s on 8 vCPUs (AMD EPYC).", "optB88-vdW single point of a molecule in the DFT code, with a search for lower electronic states (13 atoms): 19 s on 8 vCPUs (AMD EPYC).", "RPBE single point of a molecule in the DFT code, with a search for lower electronic states (13 atoms): 10 s on 8 vCPUs (AMD EPYC).", "rev-vdW-DF2 single points on 3 structures in the DFT code, with a search for lower electronic states, 2 runs (77 atoms): 1,230 to 1,479 s each on 16 vCPUs (AMD EPYC).", "optB88-vdW single points on 3 structures in the DFT code, with a search for lower electronic states, 2 runs (77 atoms): 1,215 to 1,260 s each on 16 vCPUs (AMD EPYC).", "RPBE single points on 3 structures in the DFT code, with a search for lower electronic states, 2 runs (77 atoms): 1,084 to 1,595 s each on 16 vCPUs (AMD EPYC).", "r²SCAN+rVV10 force constants by finite differences in the DFT code, 3 runs (77 atoms): 4,772 to 5,133 s each on 16 vCPUs (AMD EPYC).", "r²SCAN+rVV10 force constants by finite differences in the DFT code (13 atoms): 321 s on 8 vCPUs (AMD EPYC)."]}